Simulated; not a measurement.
{"fragment": "CH3CH2CH2CH2", "formula": "C4H9", "face": "Al₃Ti(110)", "about": "Part of a network of reactions for the thermal atomic layer deposition of Al3Ti on itself. The slab was cut from the crystal at rev-vdW-DF2's lattice (a = 3.833, c = 8.610 Å), and is 8.1 Å thick, with its lowest 57% of atoms held and Al outermost. In rev-vdW-DF2 it had the lowest surface energy of 23 endings of 9 low-index faces that aren't polar, each in its smallest cell, at chemical potentials midway between those of the film's equilibria with its two neighbouring solids. In rev-vdW-DF2's tests of this slab with Cl, CO and an adatom, a finer k-mesh than the energies' moved an energy of adsorption by up to 0.03 eV (1.9%), a wider cell (where the site was the same) by 0.007 eV (0.5%), and more held layers by 0.07 eV (4.5%), where the percentages are of those energies' mean size.", "method": "Plane-wave PAW DFT. rev-vdW-DF2 made the structures and vibrations, from starts that learned potentials proposed, and r²SCAN+rVV10, optB88-vdW and RPBE are single points on those structures. optB88-vdW is close kin to rev-vdW-DF2, so their agreement shows little, and RPBE has no dispersion, so it binds large fragments too weakly. A star marks what is adsorbed. Each fragment is alone in its cell on a clean face, where a film that grows is crowded and rough. Energies are electronic, with no zero-point energy unless they say so. The slab is Al66Ti18, with its lowest 48 atoms held, in a cell of 1.40 nm² by 25 Å, with a dipole correction. Its k-mesh is 2×2 shifted for structures and 3×3 shifted for energies, which are extrapolated from a Gaussian smearing of 0.2 eV. Each energy had a search for lower electronic states. rev-vdW-DF2's also tested for a magnet, and the other methods have spin only where it found one. Free molecules and solids were relaxed in rev-vdW-DF2 too, in cells and meshes of their own, and each method has one cutoff for them and the slab. Atoms count as bonded within 1.22 times the sum of their covalent radii plus 0.1 Å, and hollows of different stacking aren't told apart. Wavenumbers are with the slab held still, so by the reduced mass the stretch of a bond to one of its atoms is too low, by up to about half where that atom is much the lighter.", "search": "The learned potential PET-MAD relaxed 112 starts, which were made by docking it at random sites. It then tried 64 changes to the lowest. Another learned potential relaxed 144 more starts. DFT relaxed 5 of the proposed structures.", "known_errors": ["Against 9 binding energies of H, O and small molecules on Ru, Rh and Ir, derived from measurements, the mean absolute error was 0.33 eV (29% of the mean size) in rev-vdW-DF2, 0.49 (43%) in r²SCAN+rVV10, 0.33 (29%) in optB88-vdW and 0.29 (25%) in RPBE. In rev-vdW-DF2, all of them were too strong. RPBE's error is mostly that of NH₃ and two alkanes, which it binds too weakly or not at all. In rev-vdW-DF2, 7 differences between them of over 0.2 eV (0.61 on average) were 25% off, and 100% had the right sign. So rev-vdW-DF2 missed our pass mark (0.2 eV and 25%, with differences under 50% off and 85% right in sign). Trends between faces are barely tested. No measured case had a halogen, a precursor or a large ligand, or was on Mo or a compound.", "A random 75 early fragments were searched again, about three times as hard and from another seed. In rev-vdW-DF2 that found a state over 0.1 eV lower (3% of a mean formation energy) in 6 of them, by at most 0.8 eV. The larger ones among them had had about 50 to 65 starts on PET-MAD, where later ones have 112."], "formation_energy_eV": {"reaction": "4 CH4(g) → CH3CH2CH2CH2* + 3.5 H2(g)", "rev-vdW-DF2": 2.3, "r²SCAN+rVV10": 2.65, "optB88-vdW": 2.2, "RPBE": 3.37, "range": "1.17 eV, 44% of their mean size (0.45 eV without RPBE)", "signs": "agree"}, "in_rev-vdW-DF2": {"bonded": "C to 1 Al", "bonds_to_the_slab_Å": {"C1–Al(s)": [2.03]}, "own_bonds_Å": {"C1–C4": 1.53, "C4–C7": 1.53, "C7–C10": 1.53}, "bader_charge_e": -0.74, "bader_charges_e": {"C1": -0.62, "C4": 0.05, "C7": 0.05, "C10": 0.02}, "work_function_eV": {"clean": 4.3, "with_it": 4.29}, "largest_move_of_a_slab_atom_Å": 0.3, "structure_Å": "C1 0.00 0.00 2.31; H2 -0.14 -1.08 2.47; H3 -0.88 0.50 2.75; C4 1.28 0.50 2.99; H5 2.17 0.10 2.46; H6 1.37 0.08 4.02; C7 1.37 2.02 3.05; H8 0.56 2.40 3.70; H9 1.17 2.42 2.04; C10 2.73 2.53 3.53; H11 2.97 2.14 4.54; H12 3.53 2.20 2.85; H13 2.75 3.63 3.58; Al(s) -0.08 0.22 0.29"}, "run_times": ["a search for a fragment's poses with the learned potential PET-MAD (97 atoms): 439 s on 16 vCPUs (AMD EPYC).", "relaxations with a learned potential, and not DFT (97 atoms): 16 s on one shared H100.", "rev-vdW-DF2 relaxation of a slab, 6 runs (84 to 97 atoms): 22 to 344 s each on 16 vCPUs (AMD EPYC, Intel Xeon).", "rev-vdW-DF2 single point on a slab, with a search for lower electronic states, 3 runs (84 to 97 atoms): 16 to 228 s each on 16 vCPUs (AMD EPYC).", "r²SCAN+rVV10 single point on a slab, with a search for lower electronic states, 2 runs (84 to 97 atoms): 87 to 722 s each on 16 vCPUs (AMD EPYC, Intel Xeon).", "optB88-vdW single point on a slab, with a search for lower electronic states, 2 runs (84 to 97 atoms): 23 to 137 s each on 16 vCPUs (AMD EPYC, Intel Xeon).", "RPBE single point on a slab, with a search for lower electronic states, 2 runs (84 to 97 atoms): 21 to 35 s each on 16 vCPUs (AMD EPYC).", "rev-vdW-DF2 force constants of an adsorbate by finite differences in the DFT code, 3 runs (97 atoms): 360 to 766 s each on 16 vCPUs (AMD EPYC, Intel Xeon)."]}